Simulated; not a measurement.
{"series": "Wet etching by HF, with 3 further water molecules: MF₂(H₂O)–OM(OH)₂(H₂O)", "what_changes": "the element M", "about": "These values are gathered from the members' own records, and the series may have further members that aren't given here. A pair of members is compared in the methods that have both. The methods disagree on it if two put it in opposite orders, each by more than any stated margin, and it's otherwise too close to tell if one is within that margin. Signs are counted likewise. A percentage is null where the mean size is within the margin. Agreement between methods doesn't show that they're right.", "quantities": [{"quantity": "the free-energy barrier at 25 °C, in kJ/mol, as the largest rise from the separate reactants, their complex or an intermediate", "methods_and_checks": ["Each cluster is a free molecule, whose name gives the bond that breaks after a dash, or as atoms 1 and 2 of its SMILES, and one step's rate isn't a film's etch rate. The functionals' values are def2-TZVPD single points by PySCF 2.15.1, in SMD water unless another continuum is named, on B3LYP-D4's structures, which a learned potential proposed, and with B3LYP-D4's vibrations. Any CCSD(T) is Psi4 1.11's DLPNO, with MP2's correction to the basis limit and ωB97M-V's solvation. The separate reactants are the cluster alone, and the etchant with its waters, each at 1 mol/L but for water, which is pure. Every method's barrier is along the path whose top is the lowest found by ωB97M-V, though it may start from a minimum beside that path, and every method's highest free energy is on that same path, which needn't be the lowest by the other methods. These calculations missed their check against measurements. ωB97M-V's barriers are 13 kJ/mol (17%) off on average for molecules in water, and order 49 of 53 clearly different pairs rightly, but its differences are about as far off as the measured ones are large. Against films' etch rates it's 27 kJ/mol (30%) off for Si, Ge and their compounds, and 44 (54%) too low for metals' oxides. It orders only 24 of 35 clear pairs of films rightly, and wrongly makes nitride faster than silica in dilute HF, and Ge slower than Si in H₂O₂.", "A metal starts with at most four neighbours here, fewer than it has in many solids, and so may react far more easily than its film. Its levels include its uptake of water, which is taken to be fast, so they aren't like for like with a nonmetal's. It can take up only the case's own few waters, which it shares with any second metal, so it may still have too few."], "members": [{"member": "AlF₂(H₂O)–OAl(OH)₂(H₂O)", "note": "Binding first. The cluster's form has OH(Al) and OH(Al)(Al) in place of the named form's O(Al)(Al) and OH₂(Al), since none was found that is clearly lower by ωB97M-V.", "ωB97M-V": 38.3, "PBE0-D3(BJ)": 34.9, "r²SCAN-D4": 39.6, "LC-ωPBE-D3(BJ)": 38.0, "ωB97M-V in C-PCM": 34.0}, {"member": "GaF₂(H₂O)–OGa(OH)₂(H₂O)", "note": "Binding first. The cluster's form has OH(Ga) and OH(Ga)(Ga) in place of the named form's O(Ga)(Ga) and OH₂(Ga), since none was found that is clearly lower by ωB97M-V.", "ωB97M-V": 44.9, "PBE0-D3(BJ)": 28.4, "r²SCAN-D4": 41.6, "LC-ωPBE-D3(BJ)": 36.7, "ωB97M-V in C-PCM": 42.8}, {"member": "InF₂(H₂O)–OIn(OH)₂(H₂O)", "note": "Binding first. The cluster's form has OH(In) and OH(In)(In) in place of the named form's O(In)(In) and OH₂(In), since none was found that is clearly lower by ωB97M-V.", "ωB97M-V": 51.1, "PBE0-D3(BJ)": 42.8, "r²SCAN-D4": 45.6, "LC-ωPBE-D3(BJ)": 48.1, "ωB97M-V in C-PCM": 57.1}, {"member": "ScF₂(H₂O)–OSc(OH)₂(H₂O)", "note": "Binding first. The cluster's form has OH(Sc) and OH(Sc)(Sc) in place of the named form's O(Sc)(Sc) and OH₂(Sc), since none was found that is clearly lower by ωB97M-V.", "ωB97M-V": 48.2, "PBE0-D3(BJ)": 35.8, "r²SCAN-D4": 37.8, "LC-ωPBE-D3(BJ)": 42.3, "ωB97M-V in C-PCM": 49.3}, {"member": "YF₂(H₂O)–OY(OH)₂(H₂O)", "note": "Binding first. The cluster's form has OH(Y) and OH(Y)(Y) in place of the named form's O(Y)(Y) and OH₂(Y), since none was found that is clearly lower by ωB97M-V.", "ωB97M-V": 36.1, "PBE0-D3(BJ)": 24.5, "r²SCAN-D4": 31.1, "LC-ωPBE-D3(BJ)": 28.5, "ωB97M-V in C-PCM": 56.5}], "agreement": {"margin": 4.0, "all methods": {"on_each_member's_sign": {"agree": 5, "disagree": 0}, "on_each_pair's_order": {"agree": 1, "disagree": 4, "too_close_to_tell": 5}}, "PBE0-D3(BJ) against ωB97M-V": {"on_each_member's_sign": {"agree": 5, "disagree": 0}, "on_each_pair's_order": {"agree": 4, "disagree": 1, "too_close_to_tell": 5}, "mean_difference": -10.4, "mean_absolute_difference_as_percent_of_the_mean_size": 23.9, "mean_absolute_difference_in_changes_between_members_as_percent_of_their_mean_size": 75.9}, "r²SCAN-D4 against ωB97M-V": {"on_each_member's_sign": {"agree": 5, "disagree": 0}, "on_each_pair's_order": {"agree": 4, "disagree": 0, "too_close_to_tell": 6}, "mean_difference": -4.58, "mean_absolute_difference_as_percent_of_the_mean_size": 11.7, "mean_absolute_difference_in_changes_between_members_as_percent_of_their_mean_size": 64.2}, "LC-ωPBE-D3(BJ) against ωB97M-V": {"on_each_member's_sign": {"agree": 5, "disagree": 0}, "on_each_pair's_order": {"agree": 6, "disagree": 0, "too_close_to_tell": 4}, "mean_difference": -5.0, "mean_absolute_difference_as_percent_of_the_mean_size": 11.4, "mean_absolute_difference_in_changes_between_members_as_percent_of_their_mean_size": 51.1}, "ωB97M-V in C-PCM against ωB97M-V": {"on_each_member's_sign": {"agree": 5, "disagree": 0}, "on_each_pair's_order": {"agree": 4, "disagree": 2, "too_close_to_tell": 4}, "mean_difference": 4.22, "mean_absolute_difference_as_percent_of_the_mean_size": 15.5, "mean_absolute_difference_in_changes_between_members_as_percent_of_their_mean_size": 144.1}}}, {"quantity": "the path's highest free energy above the separate reactants at 25 °C, in kJ/mol", "methods_and_checks": ["Each cluster is a free molecule, whose name gives the bond that breaks after a dash, or as atoms 1 and 2 of its SMILES, and one step's rate isn't a film's etch rate. The functionals' values are def2-TZVPD single points by PySCF 2.15.1, in SMD water unless another continuum is named, on B3LYP-D4's structures, which a learned potential proposed, and with B3LYP-D4's vibrations. Any CCSD(T) is Psi4 1.11's DLPNO, with MP2's correction to the basis limit and ωB97M-V's solvation. The separate reactants are the cluster alone, and the etchant with its waters, each at 1 mol/L but for water, which is pure. Every method's barrier is along the path whose top is the lowest found by ωB97M-V, though it may start from a minimum beside that path, and every method's highest free energy is on that same path, which needn't be the lowest by the other methods. These calculations missed their check against measurements. ωB97M-V's barriers are 13 kJ/mol (17%) off on average for molecules in water, and order 49 of 53 clearly different pairs rightly, but its differences are about as far off as the measured ones are large. Against films' etch rates it's 27 kJ/mol (30%) off for Si, Ge and their compounds, and 44 (54%) too low for metals' oxides. It orders only 24 of 35 clear pairs of films rightly, and wrongly makes nitride faster than silica in dilute HF, and Ge slower than Si in H₂O₂.", "A metal starts with at most four neighbours here, fewer than it has in many solids, and so may react far more easily than its film. Its levels include its uptake of water, which is taken to be fast, so they aren't like for like with a nonmetal's. It can take up only the case's own few waters, which it shares with any second metal, so it may still have too few."], "members": [{"member": "AlF₂(H₂O)–OAl(OH)₂(H₂O)", "ωB97M-V": -10.0, "PBE0-D3(BJ)": 3.3, "r²SCAN-D4": -13.8, "LC-ωPBE-D3(BJ)": -5.2, "ωB97M-V in C-PCM": -16.4}, {"member": "GaF₂(H₂O)–OGa(OH)₂(H₂O)", "ωB97M-V": -5.7, "PBE0-D3(BJ)": 5.6, "r²SCAN-D4": -16.5, "LC-ωPBE-D3(BJ)": 3.5, "ωB97M-V in C-PCM": -15.8}, {"member": "InF₂(H₂O)–OIn(OH)₂(H₂O)", "ωB97M-V": -52.6, "PBE0-D3(BJ)": -27.0, "r²SCAN-D4": -62.2, "LC-ωPBE-D3(BJ)": -36.3, "ωB97M-V in C-PCM": -69.7}, {"member": "ScF₂(H₂O)–OSc(OH)₂(H₂O)", "ωB97M-V": -82.1, "PBE0-D3(BJ)": -55.2, "r²SCAN-D4": -78.2, "LC-ωPBE-D3(BJ)": -69.5, "ωB97M-V in C-PCM": -105.3}, {"member": "YF₂(H₂O)–OY(OH)₂(H₂O)", "ωB97M-V": -92.2, "PBE0-D3(BJ)": -67.0, "r²SCAN-D4": -88.1, "LC-ωPBE-D3(BJ)": -81.8, "ωB97M-V in C-PCM": -125.4}], "agreement": {"margin": 4.0, "all methods": {"on_each_member's_sign": {"agree": 3, "disagree": 1, "too_close_to_tell": 1}, "on_each_pair's_order": {"agree": 9, "disagree": 0, "too_close_to_tell": 1}}, "PBE0-D3(BJ) against ωB97M-V": {"on_each_member's_sign": {"agree": 3, "disagree": 1, "too_close_to_tell": 1}, "on_each_pair's_order": {"agree": 9, "disagree": 0, "too_close_to_tell": 1}, "mean_difference": 20.5, "mean_absolute_difference_as_percent_of_the_mean_size": 42.2, "mean_absolute_difference_in_changes_between_members_as_percent_of_their_mean_size": 17.7}, "r²SCAN-D4 against ωB97M-V": {"on_each_member's_sign": {"agree": 5, "disagree": 0}, "on_each_pair's_order": {"agree": 9, "disagree": 0, "too_close_to_tell": 1}, "mean_difference": -3.24, "mean_absolute_difference_as_percent_of_the_mean_size": 13.3, "mean_absolute_difference_in_changes_between_members_as_percent_of_their_mean_size": 17.7}, "LC-ωPBE-D3(BJ) against ωB97M-V": {"on_each_member's_sign": {"agree": 4, "disagree": 0, "too_close_to_tell": 1}, "on_each_pair's_order": {"agree": 10, "disagree": 0}, "mean_difference": 10.7, "mean_absolute_difference_as_percent_of_the_mean_size": 22.0, "mean_absolute_difference_in_changes_between_members_as_percent_of_their_mean_size": 10.8}, "ωB97M-V in C-PCM against ωB97M-V": {"on_each_member's_sign": {"agree": 5, "disagree": 0}, "on_each_pair's_order": {"agree": 9, "disagree": 0, "too_close_to_tell": 1}, "mean_difference": -18.0, "mean_absolute_difference_as_percent_of_the_mean_size": 37.1, "mean_absolute_difference_in_changes_between_members_as_percent_of_their_mean_size": 27.2}}}, {"quantity": "the free energy of the whole reaction with the neutral reagent, between separate molecules with no explicit water at 25 °C, in kJ/mol", "methods_and_checks": ["Each cluster is a free molecule, whose name gives the bond that breaks after a dash, or as atoms 1 and 2 of its SMILES, and one step's rate isn't a film's etch rate. The functionals' values are def2-TZVPD single points by PySCF 2.15.1, in SMD water unless another continuum is named, on B3LYP-D4's structures, which a learned potential proposed, and with B3LYP-D4's vibrations. Any CCSD(T) is Psi4 1.11's DLPNO, with MP2's correction to the basis limit and ωB97M-V's solvation. The separate reactants are the cluster alone, and the etchant with its waters, each at 1 mol/L but for water, which is pure.", "Against eight measured equilibria, ωB97M-V's net reactions are 28 kJ/mol (109%) too favourable for the four in which HF replaces a borate's OH, and 6 (47%) off on average for the rest.", "Against the NBS tables (Wagman et al., J. Phys. Chem. Ref. Data 11, Suppl. 2, 1982), ωB97M-V in SMD hydrates a lone HF 14 kJ/mol (43%) too weakly, and a water 4 kJ/mol (16%) too strongly, which by itself makes the side with HF too high."], "members": [{"member": "AlF₂(H₂O)–OAl(OH)₂(H₂O)", "note": "The form of [OH][Al]([OH])(<-[OH2])[O][Al](<-[OH2])([F])[F] that is used has OH(Al) and OH(Al)(Al) in place of the named form's O(Al)(Al) and OH₂(Al), since none was found that is clearly lower by ωB97M-V.", "ωB97M-V": -16.5, "PBE0-D3(BJ)": -9.5, "r²SCAN-D4": -12.7, "LC-ωPBE-D3(BJ)": -12.8, "CCSD(T)": -19.3, "ωB97M-V in C-PCM": -3.6}, {"member": "GaF₂(H₂O)–OGa(OH)₂(H₂O)", "note": "The form of [OH][Ga]([OH])(<-[OH2])[O][Ga](<-[OH2])([F])[F] that is used has OH(Ga) and OH(Ga)(Ga) in place of the named form's O(Ga)(Ga) and OH₂(Ga), since none was found that is clearly lower by ωB97M-V.", "ωB97M-V": 4.2, "PBE0-D3(BJ)": 10.3, "r²SCAN-D4": 7.3, "LC-ωPBE-D3(BJ)": 6.9, "CCSD(T)": 3.8, "ωB97M-V in C-PCM": 16.1}, {"member": "InF₂(H₂O)–OIn(OH)₂(H₂O)", "note": "The form of [OH][In]([OH])(<-[OH2])[O][In](<-[OH2])([F])[F] that is used has OH(In) and OH(In)(In) in place of the named form's O(In)(In) and OH₂(In), since none was found that is clearly lower by ωB97M-V.", "ωB97M-V": 7.0, "PBE0-D3(BJ)": 13.2, "r²SCAN-D4": 9.7, "LC-ωPBE-D3(BJ)": 8.3, "CCSD(T)": 10.3, "ωB97M-V in C-PCM": 17.5}, {"member": "ScF₂(H₂O)–OSc(OH)₂(H₂O)", "note": "The form of [OH][Sc]([OH])(<-[OH2])[O][Sc](<-[OH2])([F])[F] that is used has OH(Sc) and OH(Sc)(Sc) in place of the named form's O(Sc)(Sc) and OH₂(Sc), since none was found that is clearly lower by ωB97M-V.", "ωB97M-V": -29.7, "PBE0-D3(BJ)": -23.0, "r²SCAN-D4": -28.2, "LC-ωPBE-D3(BJ)": -29.2, "CCSD(T)": -24.9, "ωB97M-V in C-PCM": -18.6}, {"member": "YF₂(H₂O)–OY(OH)₂(H₂O)", "note": "The form of [OH][Y]([OH])(<-[OH2])[O][Y](<-[OH2])([F])[F] that is used has OH(Y) and OH(Y)(Y) in place of the named form's O(Y)(Y) and OH₂(Y), since none was found that is clearly lower by ωB97M-V.", "ωB97M-V": -35.1, "PBE0-D3(BJ)": -28.3, "r²SCAN-D4": -32.6, "LC-ωPBE-D3(BJ)": -34.5, "CCSD(T)": -33.4, "ωB97M-V in C-PCM": -21.1}], "agreement": {"margin": 4.0, "all methods": {"on_each_member's_sign": {"agree": 3, "disagree": 0, "too_close_to_tell": 2}, "on_each_pair's_order": {"agree": 8, "disagree": 0, "too_close_to_tell": 2}}, "PBE0-D3(BJ) against ωB97M-V": {"on_each_member's_sign": {"agree": 5, "disagree": 0}, "on_each_pair's_order": {"agree": 9, "disagree": 0, "too_close_to_tell": 1}, "mean_difference": 6.56, "mean_absolute_difference_as_percent_of_the_mean_size": 35.5, "mean_absolute_difference_in_changes_between_members_as_percent_of_their_mean_size": 2.0}, "r²SCAN-D4 against ωB97M-V": {"on_each_member's_sign": {"agree": 5, "disagree": 0}, "on_each_pair's_order": {"agree": 9, "disagree": 0, "too_close_to_tell": 1}, "mean_difference": 2.72, "mean_absolute_difference_as_percent_of_the_mean_size": 14.7, "mean_absolute_difference_in_changes_between_members_as_percent_of_their_mean_size": 4.4}, "LC-ωPBE-D3(BJ) against ωB97M-V": {"on_each_member's_sign": {"agree": 5, "disagree": 0}, "on_each_pair's_order": {"agree": 9, "disagree": 0, "too_close_to_tell": 1}, "mean_difference": 1.76, "mean_absolute_difference_as_percent_of_the_mean_size": 9.5, "mean_absolute_difference_in_changes_between_members_as_percent_of_their_mean_size": 7.2}, "CCSD(T) against ωB97M-V": {"on_each_member's_sign": {"agree": 4, "disagree": 0, "too_close_to_tell": 1}, "on_each_pair's_order": {"agree": 9, "disagree": 0, "too_close_to_tell": 1}, "mean_difference": 1.32, "mean_absolute_difference_as_percent_of_the_mean_size": 14.1, "mean_absolute_difference_in_changes_between_members_as_percent_of_their_mean_size": 16.0}, "ωB97M-V in C-PCM against ωB97M-V": {"on_each_member's_sign": {"agree": 4, "disagree": 0, "too_close_to_tell": 1}, "on_each_pair's_order": {"agree": 8, "disagree": 0, "too_close_to_tell": 2}, "mean_difference": 12.1, "mean_absolute_difference_as_percent_of_the_mean_size": 65.3, "mean_absolute_difference_in_changes_between_members_as_percent_of_their_mean_size": 7.5}}}]}